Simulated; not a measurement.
{"formula": "Ba4Ru3O10", "space_group": "I4/mmm", "property": "plasma frequency and Fermi velocity", "method": {"name": "r²SCAN", "program": "The DFT code and BoltzTraP2 26.3.1", "known_error": "In our tests on 28 metals, its plasma frequencies missed the measured ones by 13% in the median and were mostly too high, most of all in the magnets Fe and FeSn, at 1.7 and 2.6 times the measured."}, "notes": ["BoltzTraP2 interpolated the bands from 218 irreducible k-points. The sums over the Fermi surface are at 300 K, without spin–orbit coupling. The plasma frequency is Drude's, unscreened. All electrons are taken to have one mean free path λ, which isn't calculated. Correlations that make electrons heavier are left out.", "These are the figures of the magnetic order that is given, and can change much with that order.", "The remaining notes are on the crystal's structure and ground state.", "Without a U, r²SCAN can turn an insulating oxide or halide with moments into a metal.", "r²SCAN can give a metal moments that are too large, or that the real one lacks, and can choose the wrong order."], "caution": "The crystal's structure or ground state is in some doubt; see the notes after the results.", "values": {"plasma_frequency_eV": 2.88, "rms_fermi_velocity_1e5_m_per_s": 4.78, "resistivity_times_mean_free_path_1e-16_ohm_m2": 29.0, "lowest_plasma_frequency_eV": 0.38, "highest_plasma_frequency_eV": 3.52, "resistivity_times_mean_free_path_along_best_axis_1e-16_ohm_m2": 19.5, "resistivity_times_mean_free_path_along_worst_axis_1e-16_ohm_m2": null, "spin_polarisation_of_current_percent": -68}, "structure": {"cell": {"a": 4.015, "c": 29.402}, "sites": [["Ba", "4e", 0, 0, 0.2981], ["Ba", "4e", 0, 0, 0.4319], ["Ru", "2a", 0, 0, 0], ["Ru", "4e", 0, 0, 0.1378], ["O", "4c", 0, 0.5, 0], ["O", "4e", 0, 0, 0.0676], ["O", "4e", 0, 0, 0.2059], ["O", "8g", 0, 0.5, 0.1375]], "relaxed_in": "r²SCAN", "starting_structure": "a calculated one from the Alexandria database"}, "ground_state": {"method": "r²SCAN", "program": "dft", "energy_above_hull_meV_per_atom": 22, "magnetic_order": "ferromagnetic", "kind_of_order_is_decided_in_this_method": false}, "notes_on_the_results": {"notes": ["The plasma frequency is 3.52 eV in the ab plane and 0.38 along c, with a root mean square of 2.88.", "The resistivity times λ is 19.5 × 10⁻¹⁶ Ω m² in the ab plane and 1200 along c, with a harmonic mean of 29.0. A product of over 999 isn't given as a value, since it is only rough, and the k-mesh's noise can make it far too low.", "The mean plasma frequency is 1.15 eV for the majority spin and 2.64 eV for the minority spin, which add in squares. In these sums the two spins have 0.02 and 0.18 states per eV and atom, with root-mean-square velocities of 6.27 and 4.60 × 10⁵ m/s. With one relaxation time, the current's spin polarisation is 68%, in favour of the minority spin.", "The remaining notes are on the crystal's structure and ground state.", "The crystal lies 22 meV per atom above another structure of this formula, one from the Materials Project in space group Cmce.", "The magnetic order is undecided, since the lowest states are too close to rank with confidence.", "The ground state leaves out spin–orbit coupling, which is strong on Ru, and can change or remove the moments, and with them the order and any gap."]}, "run_times": {"this_property": ["r²SCAN single point with band energies, 5 runs (17 atoms, 576 k-points, spin-polarised): from 26 s (bands at 40 k-points) to 52 s (bands at 320 k-points) on 16 vCPUs (AMD EPYC), summing to 3.6 min.", "BoltzTraP2, band interpolation and Boltzmann transport, 3 runs (17 atoms, 21 bands): from 5 s (218 irreducible k-points) to 7 s (106 irreducible k-points) on 4 vCPUs (AMD EPYC), summing to 18 s.", "Together these used 58 vCPU-minutes."]}}